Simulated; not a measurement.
{"formula": "Ti2VCu", "space_group": "P4/mmm", "property": "magnetic moments under pressure", "method": {"name": "r²SCAN, from cells of slightly less and more volume with the shape and atoms relaxed, at 0 K", "program": "dft", "known_error": "In our tests of r²SCAN on three strongly magnetic metals, the net moment's fall with pressure was within 12% of the measured one in two of them, but three times too small in YFe₂, and in 29 crystals whose d ln m/d ln V was 1 or more, another meta-GGA found no magnetic order in half, and typically differed by a factor of two in the rest."}, "notes": ["The remaining notes are on the crystal's structure and ground state.", "A non-collinear magnetic order, of which none was calculated, may be lower.", "r²SCAN can give a metal moments that are too large, or that the real one lacks, and can choose the wrong order."], "caution": "The crystal's structure or ground state is in some doubt; see the notes after the results.", "structure": {"cell": {"a": 3.163, "c": 6.044}, "sites": [["Ti", "2g", 0, 0, 0.2573], ["V", "1c", 0.5, 0.5, 0], ["Cu", "1d", 0.5, 0.5, 0.5]], "relaxed_in": "r²SCAN", "starting_structure": "a calculated one from the Alexandria database"}, "values": {"log_moment_slope_with_log_volume": 1.62, "hydrostatic_bulk_modulus_GPa": 126}, "ground_state": {"method": "r²SCAN", "program": "dft", "energy_above_hull_meV_per_atom": 38, "magnetic_order": "ferrimagnetic", "kind_of_order_is_decided_in_this_method": false}, "notes_on_the_results": {"notes": ["With 2% less and more volume (steps of 0.02 in ln V), and the shape and atoms relaxed, in the same magnetic order, the pressure changes by +2.60 and −2.42 GPa, which is a bulk modulus of 126 GPa. Each 1% of volume changes a by 0.33% and c by 0.34%.", "The integral of the spin density's size, which is 0.87 μB per atom, changes by −3.41% when squeezed and by +3.06% when stretched, so d ln m/d ln V is 1.62. The net moment changes by −0.021 and +0.014 μB per formula unit.", "The remaining notes are on the crystal's structure and ground state.", "The magnetic order is undecided, since the lowest states are too close to rank with confidence.", "Against the structure on which the magnetic orders were first compared, the lowest one's relaxation strains the crystal by up to 1.3% and shifts atoms by up to 0.05 Å."]}, "run_times": {"this_property": ["r²SCAN relaxation in a fixed cell, 7 runs (8 atoms, 720 k-points, spin-polarised): from 7 s (1 step) to 42 s (3 steps) on 16 vCPUs, summing to 2.3 min."]}}